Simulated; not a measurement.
{"material": "amorphous Si₆₉Al₁₇Ca₁₄ oxide", "nominal_atomic_percent": {"Al": 6.13, "Ca": 5.05, "O": 63.96, "Si": 24.86}, "how_its_cells_were_made": "The learned potential PET-MAD-S 1.6 cooled 6 melts of about 99 atoms (starting temperature 3800 to 4500 K) at 84 to 99 K/ps, with its pressure corrected to DFT's, to 45% of their starting temperature, and then to 300 K in a few ps. VASP, in r²SCAN+rVV10 without spin, then relaxed each glass's atoms and volume at 0 K. Springs kept the hot anions from pairing. So fast a quench leaves more disorder than a real glass has, and the composition may really crystallise or unmix.", "cell": "Number 3 of 6. One cell's values scatter about the glass's.", "atoms_in_the_cell": {"Al": 6, "Ca": 5, "O": 64, "Si": 25}, "structure": {"method": "A learned potential's quench, last relaxed in r²SCAN+rVV10 by our DFT code.", "cubic_cell_side_angstrom": 11.079, "positions_angstrom": {"Al": [[11.0, 4.14, 3.21], [1.47, 4.81, 6.27], [2.5, 11.03, 9.64], [3.67, 6.17, 5.68], [1.2, 10.42, 4.72], [7.29, 9.57, 4.72]], "Ca": [[3.33, 1.23, 6.69], [5.27, 1.99, 9.58], [10.95, 5.28, 0.08], [9.63, 9.38, 7.19], [1.56, 8.6, 1.55]], "O": [[0.68, 1.2, 1.96], [10.2, 5.47, 2.42], [0.78, 3.39, 9.4], [0.36, 7.46, 10.8], [4.39, 6.23, 9.31], [9.53, 0.48, 3.27], [4.66, 8.97, 2.73], [0.33, 9.52, 3.43], [3.3, 4.01, 9.65], [9.35, 7.96, 2.58], [7.02, 2.11, 10.8], [2.57, 10.44, 7.95], [8.72, 1.62, 5.56], [1.94, 6.53, 5.71], [3.23, 5.21, 7.2], [2.68, 0.26, 4.43], [0.01, 0.45, 5.38], [6.83, 9.95, 6.38], [8.23, 0.44, 7.78], [5.51, 0.99, 7.49], [10.49, 2.74, 4.02], [8.77, 7.61, 7.92], [0.79, 4.92, 4.51], [9.07, 9.35, 4.88], [0.83, 3.82, 1.72], [1.87, 9.48, 10.45], [3.56, 8.06, 7.6], [4.5, 2.06, 4.61], [10.73, 7.34, 4.72], [6.66, 10.61, 3.44], [1.7, 6.99, 2.97], [8.72, 6.37, 0.57], [6.76, 8.04, 4.1], [6.04, 10.12, 0.8], [2.76, 2.42, 2.84], [10.25, 2.24, 7.6], [6.1, 7.64, 7.96], [9.31, 2.16, 1.3], [1.65, 9.22, 5.89], [0.91, 0.74, 10.03], [10.45, 9.79, 9.48], [4.39, 7.48, 4.91], [2.45, 2.4, 0.28], [8.85, 4.0, 10.65], [5.75, 3.87, 3.03], [4.16, 0.03, 10.36], [4.74, 8.6, 10.06], [6.44, 10.34, 9.18], [4.42, 0.45, 2.39], [10.16, 10.77, 0.75], [0.98, 8.28, 8.22], [7.76, 3.04, 7.66], [3.95, 4.68, 4.82], [5.4, 4.01, 8.12], [9.45, 1.35, 9.97], [1.62, 3.05, 6.79], [0.06, 4.86, 7.35], [6.51, 4.93, 0.72], [6.25, 3.62, 5.6], [7.69, 5.71, 2.91], [2.94, 1.66, 8.9], [7.25, 5.57, 6.95], [5.23, 6.43, 2.57], [7.36, 5.89, 9.47]], "Si": [[8.95, 6.44, 2.21], [9.99, 1.34, 4.59], [8.56, 2.35, 10.93], [7.48, 6.75, 8.07], [1.66, 2.45, 1.68], [10.11, 8.6, 3.89], [3.6, 1.23, 3.53], [6.65, 10.94, 7.64], [4.7, 7.7, 8.72], [4.06, 4.88, 8.54], [2.21, 8.98, 7.36], [10.52, 0.16, 10.29], [6.68, 4.08, 7.06], [0.32, 3.33, 7.79], [1.04, 6.58, 4.33], [5.53, 10.32, 2.35], [6.26, 5.23, 2.31], [8.74, 1.86, 7.16], [10.15, 0.88, 1.85], [7.79, 5.27, 10.86], [5.08, 3.6, 4.49], [0.62, 8.66, 9.78], [5.37, 10.05, 10.39], [2.23, 2.77, 9.81], [5.28, 7.71, 3.61]]}}, "density": {"method": "The volume that VASP's r²SCAN+rVV10 gave after the learned potential's quench.", "known_error": "It was 4% from the measured density (root mean square) in 45 oxide glasses and dense films.", "g_per_cm3": 2.55}, "thermal_conductivity": {"method": "Calculated by the harmonic theory of Allen and Feldman, in r²SCAN+rVV10 without spin, by our plane-wave PAW DFT code. That relaxed the cell's atoms again at its volume, to 0.003 eV/Å, and found its force constants by perturbation theory, at 500 eV and Γ. They were interpolated to 4×4×4 wavevectors, with the long-ranged forces of the Born charges. A mode's diffusivity sums its couplings to the others by the heat flux, and we gave that sum's delta function a Gaussian's standard deviation of 1.5 meV, which is four spacings of the lower half of the modes. The modes have Bose–Einstein statistics, and the structure is frozen at every temperature. Anharmonicity, the long free paths of sound waves, any electrons' heat and a film's interfaces are left out.", "known_error": "It usually reads low, and it failed its check on films. For about 55 bulk oxide glasses at room temperature, it gave a median 0.8 of the measured value, and 0.65 to 1.1 for eight in ten. About a quarter of those were measured as diffusivities, which we multiplied by our own heat capacities. For 19 oxide and nitride films the median was 0.8 too, but that range was 0.5 to 1.6, and it predicted the changes between one laboratory's films no better than assuming none. In–Zn and In–Ga–Zn oxides read 0.45 to 0.75, and no oxide of Hf or Zr could be checked. Other temperatures are nearly unchecked, and the cold values can be much lower still, as Si₃N₄'s was at 100 K.", "at_300_k_w_per_m_k": 0.871, "along_x_y_and_z_at_300_k_w_per_m_k": [0.803, 0.915, 0.894], "by_temperature_w_per_m_k": {"100 K": 0.43, "150 K": 0.599, "200 K": 0.718, "250 K": 0.805, "300 K": 0.871, "400 K": 0.961, "500 K": 1.02, "600 K": 1.05}}, "dielectric_response": {"method": "Perturbation theory in r²SCAN+rVV10 by our DFT code, on a shifted 2×2×2 mesh, with the ions' part from the harmonic modes at Γ. One soft mode can dominate that part in a cell.", "known_error": "These weren't themselves checked against measurements. In 356 oxide cells both constants were a median 2% above those of a method in VASP, whose static constant erred by about 25% against measured oxides. That one was 1.6 to 1.8 times too high for five of nine films with much La or Zr, and only 0.4 to 0.6 of the four highest measured constants, those of Nb₂O₅, SrTa₂O₆, LaLuO₃ and a bismuth borate.", "electronic_dielectric_constant": 2.4, "static_dielectric_constant": 6.95, "mean_born_charges_e": {"Al": 2.7, "Ca": 2.38, "O": -1.67, "Si": 3.16}}, "run_times": ["r²SCAN+rVV10 relaxation, perturbation theory with a field and Allen–Feldman sums in our DFT code (100 atoms): 493 s on 16 vCPUs (AMD EPYC)."]}